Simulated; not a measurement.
{"formula": "Zn3In2Se6", "space_group": "R3", "property": "point defect", "of": {"defect": "Al on Zn's site"}, "method": {"name": "HSE06 supercell at one k-point, with the atoms held where r²SCAN+rVV10 left them after a search in PBEsol, and corrected for its size", "program": "VASP 6.6.1, with our DFT code for the band gap and the permittivities, and pydefect 0.10.1 for the correction"}, "notes": ["Charges from +1 to −1 were calculated, in a supercell of 55 atoms whose images lie 10.4 Å apart. There, at one mean-value k-point, away from Γ, VASP relaxed twelve defect structures with PBEsol, and then, with r²SCAN+rVV10, the best at each charge that the defect held. A relaxation stops, often at its first step in the second functional, once it is predicted to gain under 4 meV more in the first or 8 meV in the second, and that gain is counted. One that runs out of steps may have up to 50 meV left. The size correction (after Kumagai and Oba) uses a static permittivity of 9.7 to 11.1 by axis.", "Only the nearest neighbours are listed, so longer bonds may be left out.", "A shallow level's depth isn't the hybrid's own, since the model takes its mass and permittivity from the study in r²SCAN.", "The remaining notes are on the crystal's structure and ground state.", "The gap in r²SCAN+rVV10 is typically 20 to 30% too narrow, by our tests."], "structure": {"cell": {"a": 6.956, "c": 19.848}, "sites": [["Zn", "9b", 0.0016, 0.3139, 0], ["In", "3a", 0, 0, 0.1632], ["In", "3a", 0, 0, 0.4964], ["Se", "3a", 0, 0, 0.2957], ["Se", "3a", 0, 0, 0.6279], ["Se", "3a", 0, 0, 0.9503], ["Se", "9b", 0.0363, 0.3699, 0.456]], "relaxed_in": "r²SCAN+rVV10", "starting_structure": "a calculated one, made by putting other elements into a structure from the Materials Project or the Crystallography Open Database and relaxing it with the learned potential PET-OMat"}, "values": {"host_band_gap_eV": 1.88, "stable_charges": [1, 0], "transition_levels": [{"charges": "+1/0", "above_valence_band_eV": 1.86, "below_conduction_band_eV": 0.02, "kind": "shallow donor"}]}, "ground_state": {"method": "r²SCAN+rVV10", "program": "our DFT code", "energy_above_hull_meV_per_atom": 19, "magnetic_order": "none"}, "notes_on_the_results": {"notes": ["VASP then ran HSE06 on two of the defect's structures and on the perfect cell, with the atoms held. Those are the states that were stable in r²SCAN or might become so, and the hybrid hasn't tested any other charge. The valence-band top is the perfect cell's highest level, moved by r²SCAN's step from its k-point to the true top, and the gap of 1.9 eV is HSE06's by our DFT code.", "As the Fermi level rises through the gap, the defect's charge goes from +1 to 0. (+1/0) is shallow: no deeper state of its electron was found, and a hydrogen-like model with a calculated band mass of 0.15 free-electron masses binds it by roughly 0.02 eV. No negative state was found to be stable in the gap.", "Counting from the valence-band top, the study from r²SCAN+rVV10's energies, in the same gap, has (+1/0) shallow, about 0.02 eV from the conduction-band bottom by a hydrogen-like model.", "At a charge of +1, it has 4 Se at 2.36 to 2.45 Å, where Zn had 4 Se at 2.39 to 2.52 Å.", "At a charge of −1 the extra electrons spread widely from each of the search's usual starting structures that settled in PBEsol, whose conduction band lies too low. So four distorted starting structures were relaxed again at a k-point where that band lies 0.22 eV higher. The lowest structure that kept those electrons localised was relaxed in r²SCAN+rVV10 at the usual k-point, and kept them there too."], "on_the_method": {"known_error": "Twenty donors' levels were 0.13 eV from measured ones on average, but the eight deeper than 0.1 eV were 0.3 off and the worst 1.2."}}, "run_times": {"this_property": ["Our DFT code, r²SCAN single point, 2 runs (11 atoms): 11 s (50 k-points) and 24 s (162 k-points) on 4 vCPUs (AMD EPYC).", "Our DFT code, r²SCAN single point with band energies, 4 runs (11 atoms): from 11 s (50 k-points, bands at 3 k-points) to 28 s (81 k-points, bands at 4 k-points) on 4 vCPUs, summing to 77 s.", "Our DFT code, HSE06 single point (11 atoms, 4×4×4 k-mesh): 53 s on 16 vCPUs (AMD EPYC).", "Our DFT code, r²SCAN DFPT Γ-point phonons, permittivity and Born charges with their ground state (11 atoms, 98 k-points, further k-points of its own for the field's response): 72 s on 16 vCPUs (AMD EPYC).", "pydefect, finite-size charge corrections, 20 runs: 2 to 4 s each on 4 vCPUs, summing to 51 s.", "Its runs, timed or not, include those on the perfect crystal, and the semilocal search for the defect's structures."]}}